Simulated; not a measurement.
{"formula": "LaPd2Au3", "space_group": "P6/mmm", "property": "orbital make-up of the electronic states", "method": {"name": "r²SCAN, with Löwdin's projections of the states", "program": "our DFT code", "known_error": "In our tests on 61 crystals, our DFT code and VASP agreed within 0.05 eV on a centre and 1 point on a share nine times in ten, but another choice of orbitals often changes a share by 10 to 60% of itself, and typically moves a centre by 0.1 eV, or by 0.3 for an early metal's d and 0.7 for a metal's p."}, "notes": ["Our DFT code projects the states on free atoms' orbitals, made orthogonal by Löwdin's method, and our own script averages over energy, so counts and shares are approximate.", "A shell's centre is the mean energy of the middle 80% of its filled states, over all its element's atoms, and its marks are the means around their 10% and 90% points. Its count includes its share of the bonds, so a formally empty shell has one too.", "Energies are from the Fermi level, and states are counted down to −12 eV, or −17 for La 5d. A shell may have gaps between its marks, so its centre is a mean and needn't be a level. Weight in a distant band can pull a mark far out, and the centre too.", "Densities of states are of both spins, and are converged to about 5%, except beside narrow peaks and in dips. Those at the Fermi level are averaged over about 0.1 eV, so beside a steep edge they take in its tail.", "The d shell of La is wide enough to take in part of the neighbours' states, so its weight in the filled states and at the Fermi level can be too high.", "The f shell of La is empty in the free atom, so its count is mixed in from other states, and its weight in the filled states and at the Fermi level depends much on the projection.", "These states are calculated without spin–orbit coupling, which would split Au 5d."], "caution": "Some of these results are doubtful; see the notes after them.", "values": {"filled_shells": {"La 5d": {"electrons_per_atom": 1.9, "centre_eV": -3.3, "lower_mark_eV": -6.1, "upper_mark_eV": -0.5}, "La 4f": {"electrons_per_atom": 0.2, "centre_eV": -2.51, "lower_mark_eV": -5.3, "upper_mark_eV": -0.4}, "Pd 4d": {"electrons_per_atom": 9.4, "centre_eV": -2.84, "lower_mark_eV": -5.2, "upper_mark_eV": -1.6}, "Au 5d": {"electrons_per_atom": 9.7, "centre_eV": -4.84, "lower_mark_eV": -6.5, "upper_mark_eV": -2.5}}, "states_at_the_fermi_level_per_eV_per_atom": 0.24, "mean_states_per_eV_per_atom_in_ranges_from_the_fermi_level": {"−1.5 to 0 eV": 0.39, "−0.3 to 0 eV": 0.22, "0 to 0.3 eV": 0.37, "0 to 1.5 eV": 0.68}, "shares_at_the_fermi_level_percent": {"La 5d": 30, "Pd 4d": 12, "Au 5d": 11, "La 4f": 4, "the rest": 42}, "states_at_the_fermi_level_per_eV_per_atom_of_its_element": {"La 5d": 0.43, "La 4f": 0.056, "Pd 4d": 0.087, "Au 5d": 0.054}}, "structure": {"cell": {"a": 5.484, "c": 4.579}, "sites": [["La", "1a", 0, 0, 0], ["Pd", "2c", "1/3", "2/3", 0], ["Au", "3g", 0.5, 0, 0.5]], "relaxed_in": "r²SCAN", "starting_structure": "a calculated one from the Open Quantum Materials Database"}, "ground_state": {"method": "r²SCAN", "program": "our DFT code", "energy_above_hull_meV_per_atom": 55, "magnetic_order": "none"}, "notes_on_the_results": {"notes": ["Within 1.5 eV of the Fermi level the density of states, per eV and atom and averaged over about 0.1 eV, is highest (1.13) at the upper end of that range. Within 1.5 eV of the Fermi level it is lowest (0.21) at −0.05 eV.", "The rest of the states lies in shells that aren't named, such as most elements' outer s, or in no orbital, as between the atoms. At the Fermi level it is so large that the named shells are a poor description. Most metals' empty p shells aren't projected on, so their neighbours' counts and shares take in part of that weight.", "The remaining notes are on the crystal's structure and ground state.", "The crystal lies 55 meV per atom above another structure of this formula, one built by analogy with a form of CePt₂Au₃, in space group Imm2."]}, "run_times": {"this_property": ["Our DFT code, r²SCAN single point with density of states (6 atoms, 8×8×8 k-mesh, 14×14×14 k-mesh for the density of states): 36 s on 4 vCPUs (AMD EPYC)."]}}